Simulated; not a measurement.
{"formula": "Mg2Pb", "space_group": "Fm-3m", "property": "phonon spectrum", "method": {"name": "harmonic phonons by finite displacements in r²SCAN", "program": "The DFT code for the forces and phonopy 4.13 for the interpolation, with our own scripts for the force constants and sums", "known_error": "In our tests of r²SCAN on insulators without moments, the highest optical frequency at Γ, without any longitudinal shift, was typically 1.3% from the measured one (91 crystals) and the entropy at 298 K 1.2% (62), with nine in ten within about 6 and 4%, but one soft polar mode was 30% too low."}, "notes": ["The force constants are from frozen waves at 8 distinct wavevectors, on a superlattice that is at least 19 Å across.", "The sums over the modes are given whether or not the crystal survives to each temperature, and leave out anharmonicity and thermal expansion.", "An instability between the calculated wavevectors could be missed, as could a weak one to a uniform strain.", "The Debye temperature is that of a Debye spectrum with the same mean frequency, and can lie far from the usual one, which rests on the sound waves.", "The dispersion's lines are in the reciprocal axes of the conventional cell, and run from Γ up to the wave that doubles the primitive cell. A point with * is interpolated, which is least sure for the lowest branches, and can make a real mode imaginary. Without the LO–TO splitting, its longitudinal modes may be too low at ζ = 0, and any interpolated point is less sure.", "The vibrations are calculated without spin–orbit coupling, which can shift them with such heavy atoms.", "The remaining notes are on the crystal's structure and ground state.", "Without spin–orbit coupling, the gap in r²SCAN of a compound of Pb, Bi or Po can be far wider than the real one, as it is in PbTe and Bi₂Te₃.", "With spin–orbit coupling a gap in r²SCAN is usually too narrow, so it needn't be nearer the real one than the gap without."], "caution": "Some of these results are doubtful; see the notes after them.", "values": {"has_imaginary_modes": false, "highest_frequency_cm-1": 288, "optical_frequencies_at_gamma_cm-1": [176, 176, 176, 216, 216, 216], "frequencies_at_zone_boundary_cm-1": {"L": [41, 41, 84, 189, 192, 192, 194, 194, 255], "X": [55, 55, 90, 150, 150, 151, 216, 216, 288]}, "dispersion_cm-1": {"(ζ, 0, 0)": {"ζ = 0": [0, 0, 0, 176, 176, 176, 216, 216, 216], "ζ = 1/4*": [29, 29, 45, 170, 170, 202, 209, 217, 217], "ζ = 1/2": [46, 46, 74, 162, 162, 187, 212, 212, 245], "ζ = 3/4*": [52, 52, 88, 154, 154, 162, 213, 213, 276], "ζ = 1": [55, 55, 90, 150, 150, 151, 216, 216, 288]}, "(ζ, ζ, 0)": {"ζ = 0": [0, 0, 0, 176, 176, 176, 216, 216, 216], "ζ = 1/4*": [34, 40, 60, 167, 187, 190, 200, 218, 230], "ζ = 1/2": [52, 63, 80, 157, 177, 190, 197, 201, 244], "ζ = 3/4*": [56, 74, 78, 151, 161, 164, 207, 211, 259], "ζ = 1": [55, 55, 90, 150, 150, 151, 216, 216, 288]}, "(ζ, ζ, ζ)": {"ζ = 0": [0, 0, 0, 176, 176, 176, 216, 216, 216], "ζ = 1/8*": [23, 23, 43, 178, 178, 180, 212, 212, 226], "ζ = 1/4": [36, 36, 73, 181, 182, 182, 204, 204, 246], "ζ = 3/8*": [40, 40, 83, 184, 186, 186, 199, 199, 256], "ζ = 1/2": [41, 41, 84, 189, 192, 192, 194, 194, 255]}}, "density_of_states": {"bin_width_cm-1": 20, "percent_of_modes": [0, 2, 14, 11, 6, 0, 0, 9, 16, 13, 17, 2, 8, 1, 0]}, "mean_frequency_cm-1": 151, "mean_frequency_by_element_cm-1": {"Mg": 189, "Pb": 75}, "debye_temperature_of_the_mean_frequency_K": 290, "widest_gap_cm-1": 57, "branch_groups": [{"branches": 3, "range_cm-1": [0, 90], "kinetic_energy_percent": {"Pb": 90}}, {"branches": 6, "range_cm-1": [147, 288], "kinetic_energy_percent": {"Mg": 95}}], "zero_point_energy_meV_per_atom": 28.1, "vibrational_free_energy_meV_per_atom": {"50 K": 27, "100 K": 22, "200 K": 0, "298 K": -33, "600 K": -179, "1000 K": -431}, "vibrational_entropy_J_per_K_mol_atoms": {"50 K": 5.4, "100 K": 14.1, "200 K": 27.9, "298 K": 37.1, "600 K": 54.0, "1000 K": 66.7}, "isochoric_heat_capacity_J_per_K_mol_atoms": {"50 K": 8.5, "100 K": 16.7, "200 K": 22.3, "298 K": 23.7, "600 K": 24.6, "1000 K": 24.8}, "isochoric_specific_heat_at_298_K_J_per_g_K": 0.278, "mean_on_site_force_constant_N_per_m": {"Mg": 54, "Pb": 90}, "rms_displacement_along_one_axis_at_298_K_Å": {"Mg": 0.119, "Pb": 0.102}, "rms_displacement_along_one_axis_at_0_K_Å": {"Mg": 0.064, "Pb": 0.036}}, "measured": ["Measured: Debye temperature 244 K (300 K).", "Measured: Debye temperature 274 K.", "Measured: Debye temperature 275 K (from elastic constants, from measured elastic constants).", "Measured: heat capacity 72.43 J/(mol K) (300 K).", "Measured: standard entropy 119.2 J/(mol K) (cubic, 298 K).", "Measured: standard entropy 28.5 cal/(mol K) (298 K).", "Measured: standard entropy 28.5 cal/(mol K), or 39.7 J/(K·mol of atoms) (298 K)."], "structure": {"cell": {"a": 6.83}, "sites": [["Mg", "8c", 0.25, 0.25, 0.25], ["Pb", "4a", 0, 0, 0]], "relaxed_in": "r²SCAN", "starting_structure": "a measured one from the Crystallography Open Database"}, "ground_state": {"method": "r²SCAN", "program": "dft", "energy_above_hull_meV_per_atom": 0, "magnetic_order": "none"}, "notes_on_the_results": {"notes": ["With so small a gap the electrons are smeared by 0.15 eV, as a metal's are, which can put some of them across it.", "The band gap in r²SCAN is too small for Born charges, so the LO–TO splitting is left out near Γ, and the top of each band of modes may be too low. So may the highest frequency, and any gap between the bands may be too wide or not be real.", "The zone's boundary is listed only where a wave doubles the cell. The softest mode there has 87% of its kinetic energy on Pb and 13% on Mg, and moves the atoms mostly across the wavevector. Pb moves furthest.", "The remaining notes are on the crystal's structure and ground state.", "Spin–orbit coupling takes the ground state's density of states at the Fermi level from 0.00 to 0.05 per eV per atom."]}, "run_times": {"this_property": ["r²SCAN single point (3 atoms, 12×12×12 k-mesh): 9 s on 4 vCPUs (AMD EPYC).", "r²SCAN single point, 14 runs: from 13 s (3 atoms, 12×12×12 k-mesh) to 47 s (12 atoms, 432 k-points) on 16 vCPUs (AMD EPYC), summing to 8.0 min.", "phonopy, phonon spectrum and thermal properties from given force constants (3 atoms): 1 s on 4 vCPUs (Intel Xeon).", "phonopy, phonon density of states from given force constants (3 atoms): 2 s on 4 vCPUs (Intel Xeon).", "phonopy, phonon dispersion from given force constants (3 atoms): 1 s on 4 vCPUs (Intel Xeon).", "Together these used 2.1 vCPU-hours."]}}